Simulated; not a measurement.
{"formula": "LiInSe2", "space_group": "Pna2_1", "property": "second-order optical susceptibility", "method": {"name": "r²SCAN perturbation theory to third order, for the electrons at low frequency with the ions held, on the structure from r²SCAN+rVV10", "program": "The DFT code, with our own scripts for the figures over directions", "known_error": "In our tests on 17 crystals with gaps over 1.5 eV in r²SCAN, a main entry was typically 15% from the one measured with infrared light and at worst 3 times it, in NaNO₂, and small entries were far rougher."}, "notes": ["The response has local fields but no excitons, and keeps r²SCAN's own gap, which is about 2.2 eV on its k-mesh, though a mesh can miss the band edges.", "d is half of χ⁽²⁾, in Voigt's notation with x, y and z along a, b and c. Symmetry, and Kleinman's at low frequency, gives the entries that aren't listed, and all change sign in the inverted crystal.", "A powder's d is Kurtz and Perry's root mean square over orientations, which ignores phase matching. The largest d is a size, without its sign.", "The remaining notes are on the crystal's structure and ground state.", "The gap in r²SCAN+rVV10 is typically 20 to 30% too narrow, by our tests."], "values": {"powder_d_pm_per_V": 10.3, "largest_d_with_pump_and_harmonic_polarised_alike_pm_per_V": 21.2, "light_polarised_for_that_d": "along c", "d_pm_per_V": {"d33": 21.2, "d31": -8.67, "d32": -8.34}, "refractive_indices_for_light_polarised": {"along a": 2.31, "along b": 2.278, "along c": 2.321}, "miller_ratio_pm_per_V": 0.129}, "measured": ["Measured: refractive index 2.4758 (single crystal, at 600 nm, greatest principal value, as-grown crystal, n_Z).", "Measured: refractive index 2.3486 (single crystal, at 1000 nm, greatest principal value, as-grown crystal, n_Z).", "Measured: refractive index 2.5178 (single crystal, at 550 nm, middle principal value, as-grown crystal, n_Y).", "Measured: refractive index 2.2015 (single crystal, at 10000 nm, least principal value, as-grown crystal, n_X).", "Measured: refractive index 2.2566 (single crystal, at 10000 nm, greatest principal value, as-grown crystal, n_Z).", "Measured: refractive index 2.3818 (single crystal, at 650 nm, least principal value, as-grown crystal, n_X)."], "structure": {"cell": {"a": 7.22, "b": 8.419, "c": 6.824}, "sites": [["Li", "4a", 0.0872, 0.1233, 0], ["In", "4a", 0.0802, 0.6257, 0.0019], ["Se", "4a", 0.0811, 0.6307, 0.3823], ["Se", "4a", 0.0824, 0.121, 0.3722]], "relaxed_in": "r²SCAN+rVV10", "starting_structure": "a calculated one from the Materials Project"}, "ground_state": {"method": "r²SCAN+rVV10", "program": "dft", "energy_above_hull_meV_per_atom": 0, "magnetic_order": "none"}, "notes_on_the_results": {"notes": ["Miller's ratio is the powder's d over the cube of the mean linear susceptibility. The run bounds its own numerical error at 0.01 pm/V in an entry of d."]}, "run_times": {"this_property": ["r²SCAN DFPT Raman tensors and χ⁽²⁾ with their ground state (16 atoms, 48 k-points, 100-point k-mesh for the density and further k-points of its own for the field's response): 4.9 min on 16 vCPUs (Intel Xeon)."]}}